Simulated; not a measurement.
{"material": "amorphous As₃₃Sb₂₆Se₄₁", "family": "selector and phase-change alloys", "design": {"base": "Se", "second": "Sb", "second_percent": 26, "third": "As", "third_percent": 33, "fourth": null, "fourth_percent": 0}, "nominal_atomic_percent": {"As": 33.0, "Sb": 26.0, "Se": 41.0}, "method": "One cell of this glass, which learned potentials quenched from the melt and DFT then relaxed. One cell's values scatter about the glass's. The melts were cooled under a load, which was chosen to bring six trial glasses near their measured densities. So fast a quench leaves more disorder than a real glass has, and the composition may really crystallise or unmix. VASP then calculated the cells in r²SCAN+rVV10 at one k-point, without spin. A cell counts as relaxed if no force is over 0.15 eV/Å. A learned potential proposes how the ions follow a strain or a field, and directions in which it slides are pinned. That can leave one cell's modulus a fifth too high. The moduli are Voigt's averages, an upper bound. Neighbours are counted within 0.4 Å of the sum of their covalent radii but not across four-membered rings, and their means are over the atoms. The mean bond length averages each kind of bond's median. The formation energy is from the elements' crystals and molecules, whose runs had their own cutoff and k-meshes, with no correction. The electrons' responses are plain r²SCAN's. The spectrum is of independent electrons on a finer mesh, with the empty bands raised by HSE06's shift. Tauc's line is fitted where α is 100,000 to 400,000 per cm. The index is at 1550 nm, from that spectrum alone. The index leaves out the defects' absorption, below the Tauc gap or under 0.25 eV in r²SCAN. A nearly gapless cell's index can be a fifth from the others'.", "check_against_measurements": {"summary": "Against measurements on chalcogenide films and glasses, this method's mean error, and its root-mean-square error in a change, were: density 3% low and 4% (32 cases, and 1 with no value); Young's modulus 14% low and 20% (32 cases); index 7% high and 11% (18 cases); dielectric constant κ 4% high and 24% (8 cases, and 2 with no value); Tauc gap 22% low and 29% (27 cases). Over amorphous materials of all sorts, they were 1% high and 2% for 50 bond lengths, and 1% high and 13% for 53 coordination numbers. Between like materials the Tauc gap did no better than predicting no change. There were too few cases to judge dielectric constant κ. No formation energy or thermal conductivity was compared.", "properties": {"density": {"bar": "met", "least_change_taken_as_resolved": "10%"}, "Young's modulus": {"bar": "missed, with an error in a change of 20%, against a bar of 13% and 44% for predicting no change", "least_change_taken_as_resolved": "22%"}, "refractive index": {"bar": "missed, with an error in a change of 11%, against a bar of 3.5% and 22% for predicting no change", "least_change_taken_as_resolved": "13%"}, "mean bond length": {"bar": "missed, with an error in a change of 2.7% among films, against a bar of 2% and 22% for predicting no change", "least_change_taken_as_resolved": "4%"}, "mean coordination number": {"bar": "missed, with an error in a change of 13% (15% among films), against a bar of 10% and 69% for predicting no change", "least_change_taken_as_resolved": "17%"}}, "failed": {"Tauc gap, between like materials": "an error in a change of 29%, against a bar of 9% and 24% for predicting no change"}}, "atoms_in_the_cell": {"As": 32, "Sb": 26, "Se": 40}, "density_g_per_cm3": 5.102, "youngs_modulus_gpa": 20.035, "mean_coordination": 2.612, "mean_bond_length_angstrom": 2.584, "formation_energy_ev_per_atom": -0.064, "static_dielectric_constant": 19.969, "refractive_index": 3.57, "tauc_gap_ev": 1.054, "bulk_modulus_gpa": 16.965, "shear_modulus_gpa": 7.687, "electronic_dielectric_constant": 11.517, "hse06_gap_between_levels_at_gamma_ev": 1.224, "failures": [], "structure_from_the_learned_potential": {"cubic_cell_side_angstrom": 14.167, "positions_angstrom": {"As": [[3.152, 0.073, 13.088], [4.219, 8.19, 11.995], [3.05, 3.716, 3.43], [0.545, 6.803, 6.446], [5.006, 13.015, 0.085], [0.707, 9.096, 11.988], [7.479, 6.798, 11.503], [3.964, 2.904, 1.283], [11.487, 5.086, 7.481], [4.132, 13.845, 2.273], [11.823, 10.642, 11.569], [12.974, 8.748, 10.479], [4.86, 2.404, 4.607], [6.605, 3.176, 11.156], [2.378, 1.007, 1.084], [6.85, 7.429, 1.071], [8.237, 8.375, 13.305], [4.617, 5.588, 3.015], [8.912, 5.17, 12.684], [6.178, 4.524, 4.598], [12.592, 7.951, 2.994], [1.292, 12.611, 13.359], [7.031, 3.753, 13.52], [2.21, 7.676, 10.64], [11.877, 6.046, 1.548], [1.958, 11.146, 11.475], [8.993, 3.662, 10.708], [10.626, 2.9, 8.173], [6.376, 0.893, 13.845], [11.916, 7.824, 14.035], [5.734, 1.586, 2.45], [10.418, 1.747, 11.43]], "Sb": [[10.371, 10.502, 0.514], [8.918, 11.888, 4.321], [5.993, 9.404, 10.279], [0.103, 4.723, 1.505], [3.46, 7.587, 4.418], [12.32, 1.457, 0.979], [4.994, 6.149, 8.823], [14.079, 9.062, 0.86], [13.867, 14.142, 11.761], [1.278, 5.471, 11.929], [13.849, 4.283, 6.566], [8.703, 6.734, 2.918], [9.076, 6.743, 9.073], [2.922, 3.057, 8.492], [8.464, 12.499, 11.1], [2.451, 12.161, 5.011], [0.496, 0.121, 7.82], [8.728, 0.219, 0.942], [14.021, 10.043, 7.273], [4.736, 5.216, 13.902], [12.817, 11.778, 4.106], [7.153, 7.552, 5.471], [10.542, 2.472, 4.417], [8.015, 0.398, 7.057], [5.764, 9.784, 1.943], [5.4, 12.231, 7.66]], "Se": [[10.524, 9.235, 2.911], [13.184, 12.143, 10.202], [1.67, 0.527, 10.146], [13.604, 3.182, 13.638], [2.076, 1.706, 6.456], [10.006, 2.568, 0.653], [8.907, 8.56, 7.117], [7.218, 13.863, 4.577], [7.849, 4.154, 2.915], [1.628, 6.432, 0.185], [7.305, 5.211, 7.95], [12.163, 2.668, 10.024], [0.638, 4.169, 9.002], [6.351, 9.886, 4.537], [12.818, 11.429, 0.852], [6.93, 10.303, 12.922], [0.492, 13.675, 4.239], [3.4, 10.115, 13.15], [12.181, 6.88, 11.808], [1.14, 9.939, 4.952], [3.739, 4.97, 6.857], [4.96, 11.782, 10.168], [8.079, 12.059, 7.774], [2.171, 12.291, 7.618], [6.425, 0.764, 11.451], [5.601, 0.639, 8.004], [11.644, 1.434, 6.543], [12.919, 2.582, 3.281], [12.231, 11.795, 6.69], [1.092, 6.524, 4.093], [10.492, 4.991, 5.312], [12.637, 8.003, 6.418], [8.202, 11.543, 1.832], [9.885, 10.399, 10.253], [3.251, 8.956, 2.248], [3.489, 4.087, 11.859], [9.827, 0.137, 9.725], [10.928, 13.512, 3.536], [4.871, 8.518, 7.884], [10.071, 13.108, 13.22]]}}, "structure_relaxed_by_dft": {"cubic_cell_side_angstrom": 14.159, "positions_angstrom": {"As": [[3.16, 0.092, 13.072], [4.148, 8.175, 12.005], [3.079, 3.722, 3.464], [0.597, 6.789, 6.502], [5.042, 12.986, 0.009], [0.682, 9.182, 11.974], [7.466, 6.807, 11.469], [3.913, 2.919, 1.274], [11.498, 5.063, 7.488], [4.13, 13.78, 2.232], [11.758, 10.736, 11.575], [12.953, 8.929, 10.405], [4.874, 2.37, 4.618], [6.566, 3.194, 11.099], [2.354, 0.991, 1.084], [6.967, 7.371, 1.025], [8.324, 8.383, 13.224], [4.683, 5.569, 3.073], [8.884, 5.17, 12.684], [6.321, 4.436, 4.565], [12.486, 7.852, 2.947], [1.298, 12.621, 13.383], [7.01, 3.731, 13.468], [2.151, 7.752, 10.603], [11.835, 6.017, 1.365], [1.963, 11.206, 11.446], [8.972, 3.722, 10.666], [10.652, 2.882, 8.2], [6.401, 0.889, 13.846], [11.905, 7.833, 13.901], [5.673, 1.561, 2.414], [10.243, 1.696, 11.409]], "Sb": [[10.312, 10.441, 0.571], [8.779, 11.843, 4.289], [5.989, 9.339, 10.324], [0.153, 4.807, 1.543], [3.544, 7.593, 4.484], [12.475, 1.457, 1.053], [5.123, 6.09, 8.882], [14.007, 9.048, 0.905], [13.834, 0.018, 11.848], [1.265, 5.547, 11.925], [13.878, 4.279, 6.558], [8.773, 6.645, 2.932], [9.131, 6.856, 9.082], [2.905, 3.024, 8.545], [8.357, 12.484, 11.181], [2.427, 12.176, 5.026], [0.474, 0.106, 7.858], [8.807, 0.287, 0.894], [14.056, 10.03, 7.304], [4.772, 5.256, 13.935], [12.734, 11.782, 4.207], [7.157, 7.458, 5.484], [10.53, 2.372, 4.459], [7.877, 0.402, 6.988], [5.806, 9.699, 1.854], [5.41, 12.098, 7.605]], "Se": [[10.474, 9.224, 2.97], [13.057, 12.301, 10.21], [1.639, 0.548, 10.212], [13.841, 3.159, 13.708], [2.009, 1.738, 6.478], [10.202, 2.562, 0.497], [8.902, 8.582, 7.063], [6.996, 13.714, 4.568], [7.913, 4.061, 2.815], [1.66, 6.529, 0.172], [7.431, 5.267, 7.897], [12.114, 2.577, 10.119], [0.616, 4.196, 9.01], [6.417, 9.796, 4.445], [12.761, 11.397, 0.879], [6.919, 10.273, 12.917], [0.43, 13.675, 4.282], [3.42, 10.17, 13.119], [12.21, 6.959, 11.614], [1.104, 9.955, 4.933], [3.883, 4.88, 6.916], [5.065, 11.758, 10.15], [8.103, 12.052, 7.634], [2.191, 12.288, 7.65], [6.351, 0.78, 11.455], [5.463, 0.531, 7.937], [11.648, 1.366, 6.584], [12.902, 2.699, 3.322], [12.222, 11.792, 6.812], [1.188, 6.519, 4.152], [10.323, 4.869, 5.409], [12.68, 7.98, 6.428], [8.139, 11.66, 1.757], [9.806, 10.416, 10.287], [3.308, 8.944, 2.309], [3.539, 4.253, 11.8], [9.593, 0.158, 9.657], [10.876, 13.529, 3.563], [4.866, 8.475, 7.936], [10.101, 13.064, 13.175]]}}, "run_times": ["melt and quench on a learned NEP in LAMMPS, and an anneal on PET-MAD-S 1.6, 6 runs (98 to 102 atoms): 1,310 to 1,411 s each on 4 vCPUs (AMD EPYC).", "r²SCAN+rVV10 relaxation in VASP, 6 runs (98 to 102 atoms): 488 to 1,453 s each on 16 vCPUs (AMD EPYC, Intel Xeon).", "r²SCAN response to a field in VASP, 3 runs (98 to 102 atoms): 1,302 to 6,201 s each on 16 vCPUs (AMD EPYC, Intel Xeon).", "r²SCAN+rVV10 force constants in VASP, 3 runs (98 to 102 atoms): 456 to 1,061 s each on 16 vCPUs (AMD EPYC, Intel Xeon).", "r²SCAN+rVV10 elastic constants in VASP, 6 runs (98 to 102 atoms): 638 to 1,163 s each on 16 vCPUs (AMD EPYC, Intel Xeon).", "HSE06 levels in VASP, 4 runs (98 to 102 atoms): 212 to 258 s each on 16 vCPUs (AMD EPYC).", "r²SCAN optical spectrum in VASP, 4 runs (98 to 102 atoms): 411 to 770 s each on 16 vCPUs (AMD EPYC, Intel Xeon).", "r²SCAN response to a field in VASP, with no result: 4,260 s on 16 vCPUs (AMD EPYC)."]}